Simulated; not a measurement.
{"formula": "Rb2LiAsO4", "space_group": "Cmc2_1", "property": "Seebeck coefficient against doping and temperature", "of": {"carriers": "electrons"}, "method": {"name": "Boltzmann equation at a constant relaxation time, on r²SCAN's bands with spin–orbit coupling", "program": "The DFT code and BoltzTraP2 26.3.1", "known_error": "In our only tests with gaps over 1 eV in r²SCAN, on three oxides and TiCoSb, whose gaps reach 2.2 eV, it fell short of all 14 measured coefficients, typically by a third."}, "notes": ["BoltzTraP2 interpolated the bands from 113 k-points that symmetry leaves distinct, and misses further points near the edges by about 1 meV.", "Each mass is that of one parabolic band with as many electrons and the same conductivity or Seebeck coefficient.", "The values without an axis are for grains of all orientations side by side.", "While one sign of carrier conducts, the coefficient depends on how the relaxation time changes with energy, and not on its length. The second set of values has scattering in proportion to the density of states, which in doped crystals missed measurements by more, nearly always falling short, and sometimes had the wrong sign.", "The highest power factor is sought among the dopings of 10¹⁷ to 10²¹ per cm³ that give the coefficient the carriers' own sign, and leave the Fermi level within 0.5 eV of the gap.", "Doping only moves the Fermi level in the static crystal's bands, which is crude at 10²¹ per cm³. Phonon drag and polarons are left out, and whether the crystal can be so doped or so heated isn't calculated.", "The remaining notes are on the crystal's structure and ground state.", "The gap in r²SCAN is typically 20 to 30% too narrow, by our tests."], "caution": "Some of these results are doubtful; see the notes after them.", "values": {"net_doping_per_cm3": [1e+18, 1e+19, 1e+20, 1e+21], "seebeck_coefficient_microvolt_per_K": {"300 K": [-395, -205, -64, null], "600 K": [-485, -290, -118, null], "900 K": [-539, -342, -160, null]}, "seebeck_coefficient_with_scattering_by_density_of_states_microvolt_per_K": {"300 K": [-346, -163, -41, null], "600 K": [-436, -243, -82, null], "900 K": [-488, -293, -116, null]}, "seebeck_coefficient_by_axis_microvolt_per_K": {"a": {"300 K": [-395, -205, -64, null], "600 K": [-485, -290, -118, null], "900 K": [-539, -342, -159, null]}, "b": {"300 K": [-395, -206, -65, null], "600 K": [-486, -291, -119, null], "900 K": [-540, -343, -160, null]}, "c": {"300 K": [-395, -205, -64, null], "600 K": [-485, -290, -118, null], "900 K": [-539, -342, -160, null]}}, "conductivity_over_relaxation_time_1e18_per_ohm_m_s": {"300 K": [0.06, 0.59, 5.7, null], "600 K": [0.058, 0.58, 5.6, null], "900 K": [0.056, 0.56, 5.4, null]}, "conductivity_over_relaxation_time_by_axis_1e18_per_ohm_m_s": {"a": {"300 K": [0.058, 0.57, 5.5, null], "600 K": [0.056, 0.56, 5.4, null], "900 K": [0.054, 0.54, 5.3, null]}, "b": {"300 K": [0.065, 0.65, 6.2, null], "600 K": [0.063, 0.63, 6.1, null], "900 K": [0.061, 0.61, 6.0, null]}, "c": {"300 K": [0.056, 0.56, 5.3, null], "600 K": [0.054, 0.54, 5.2, null], "900 K": [0.053, 0.52, 5.1, null]}}, "fermi_level_above_the_conduction_band_bottom_eV": {"300 K": [-0.05, 0.02, 0.16, null], "600 K": [-0.16, -0.04, 0.15, null], "900 K": [-0.29, -0.11, 0.12, null]}, "conductivity_mass_in_electron_masses": {"300 K": [0.47, 0.48, 0.5, null], "600 K": [0.49, 0.49, 0.51, null], "900 K": [0.5, 0.5, 0.52, null]}, "seebeck_mass_in_electron_masses": {"300 K": [0.47, 0.47, 0.47, null], "600 K": [0.47, 0.47, 0.48, null], "900 K": [0.47, 0.48, 0.48, null]}, "highest_power_factor_over_relaxation_time_1e10_W_per_m_K2_s": {"300 K": 2.8, "600 K": 7.8, "900 K": 14}, "doping_at_that_power_factor_per_cm3": {"300 K": 3e+19, "600 K": 8e+19, "900 K": 1e+20}, "seebeck_coefficient_at_that_power_factor_microvolt_per_K": {"300 K": -131, "600 K": -135, "900 K": -134}, "gap_of_these_bands_eV": 4.58}, "structure": {"cell": {"a": 5.803, "b": 11.713, "c": 7.876}, "sites": [["Rb", "4a", 0, 0.0583, 0], ["Rb", "4a", 0, 0.3962, 0.1483], ["Li", "4a", 0, 0.2039, 0.4192], ["As", "4a", 0, 0.3103, 0.7055], ["O", "4a", 0, 0.1666, 0.6732], ["O", "4a", 0, 0.3665, 0.5062], ["O", "8b", 0.2373, 0.355, 0.8107]], "relaxed_in": "r²SCAN", "starting_structure": "a measured one from the Crystallography Open Database"}, "ground_state": {"method": "r²SCAN", "program": "dft", "energy_above_hull_meV_per_atom": 0, "magnetic_order": "none"}, "notes_on_the_results": {"notes": ["The bands have a gap of 4.58 eV, against a gap of 4.58 eV without spin–orbit coupling.", "Within 0.3 eV of their bottom, the conduction bands have minima at Γ (one valley).", "A null Seebeck coefficient at one doping is where the Fermi level would lie over 0.5 eV beyond the gap, which wasn't calculated."]}, "run_times": {"this_property": ["r²SCAN+SOC single point with band energies, 3 runs (16 atoms, 45 k-points): from 20 s (bands at 37 k-points) to 49 s (bands at 83 k-points) on 16 vCPUs (AMD EPYC), summing to 90 s.", "BoltzTraP2, band interpolation and Boltzmann transport (16 atoms, 28 bands, 113 irreducible k-points): 9 s on 4 vCPUs (AMD EPYC).", "BoltzTraP2, band interpolation and search for valleys (16 atoms, 28 bands, 113 irreducible k-points): 3 s on 4 vCPUs (AMD EPYC).", "Together these used 25 vCPU-minutes."]}}